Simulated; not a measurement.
{"formula": "Li8TaO6", "space_group": "P-1", "property": "Bader charges", "method": {"name": "r²SCAN, with Bader's analysis of the density", "program": "our DFT code", "known_error": "In our tests on over 100 crystals, our DFT code's and VASP's mean charges of an element differed by 0.01 e in the median, and by about 0.3 e at most, in perchlorates, where our DFT code's match a calculation with all the electrons."}, "notes": ["A Bader charge is not an oxidation state: in a salt it's usually smaller, and in an alloy it also counts how the atoms share the space.", "Our own script averages the atoms' charges, and gives any maximum of the density on a bond between two like atoms of a non-metal or metalloid to those atoms.", "The values leave out spin–orbit coupling.", "The remaining notes are on the crystal's structure and ground state.", "The magnetic orders were compared without spin–orbit coupling, which is strong on Ta, and can change which is lowest.", "r²SCAN can choose the wrong magnetic order, or give one to a crystal that really has none."], "caution": "The crystal's structure or ground state is in some doubt; see the notes after the results.", "structure": {"cell": {"a": 5.33, "b": 5.446, "c": 5.932, "alpha": 91.01, "beta": 116.07, "gamma": 118.96}, "sites": [["Li", "2i", 0.1293, 0.2355, 0.636], ["Li", "2i", 0.2625, 0.4973, 0.3674], ["Li", "2i", 0.3009, 0.6301, 0.9745], ["Li", "2i", 0.4126, 0.8986, 0.6481], ["Ta", "1a", 0, 0, 0], ["O", "2i", 0.1291, 0.9052, 0.7542], ["O", "2i", 0.1541, 0.7629, 0.2442], ["O", "2i", 0.4783, 0.3917, 0.2388]], "relaxed_in": "r²SCAN", "starting_structure": "a calculated one from the Open Quantum Materials Database"}, "values": {"mean_charges_e": {"Li": 0.88, "Ta": 2.49, "O": -1.58}, "mean_basin_volumes_Å3": {"Li": 2.9, "Ta": 10.8, "O": 16.0}}, "ground_state": {"method": "r²SCAN", "program": "our DFT code", "energy_above_hull_meV_per_atom": 91, "magnetic_order": "antiferromagnetic"}, "notes_on_the_results": {"notes": ["The remaining notes are on the crystal's structure and ground state.", "The crystal's relaxation began in space group R-3 with 15 atoms in the primitive cell, and didn't keep that symmetry.", "Without a U, the gap in r²SCAN of a compound with moments on an open d shell can be several times too narrow."]}, "run_times": {"this_property": ["Our DFT code, r²SCAN single point with Bader charges (30 atoms, 200 k-points, spin-polarised): 40 s on 16 vCPUs (AMD EPYC)."]}}